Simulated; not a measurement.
{"step": "RhCl(PF3)2* → Rh(PF3)2* + Cl*", "covered_by": "NH*, 9 in the cell, or 5.7 a nm²", "face": "Rh(111)", "about": "Part of a network of reactions for the thermal atomic layer deposition of Rh on itself. The slab was cut from the crystal at rev-vdW-DF2's lattice (a = 3.811 Å), and is 6.6 Å thick, with its lowest 50% of atoms held. In rev-vdW-DF2's tests of this slab with Cl, CO and an adatom, a finer k-mesh than the energies' moved an energy of adsorption by up to 0.01 eV (0.6%), a wider cell (where the site was the same) by 0.04 eV (2.1%), and more held layers by 0.06 eV (3.0%), where the percentages are of those energies' mean size. The clean slab has no moment in rev-vdW-DF2, but r²SCAN+rVV10 has a magnetic state that is 3 meV an atom lower, which isn't used.", "method": "Plane-wave PAW DFT in our DFT code. rev-vdW-DF2 made the structures and vibrations, from starts that learned potentials proposed, and r²SCAN+rVV10, optB88-vdW and RPBE are single points on those structures. optB88-vdW is close kin to rev-vdW-DF2, so their agreement shows little. RPBE has no dispersion, so it binds large fragments too weakly, to the slab and to each other. A star marks what is adsorbed. Energies are electronic, with no zero-point energy unless they say so. PET-MAD ran with D3 dispersion. The slab is Rh100, with its lowest 50 atoms held, in a cell of 1.57 nm² by 25 Å, with a dipole correction. Its k-mesh is 2×2 shifted for structures and 3×3 for energies, which are extrapolated from a Gaussian smearing of 0.2 eV. Each energy had a search for lower electronic states. rev-vdW-DF2's also tested for a magnet, and the other methods have spin only where it found one. In a bond or a structure the slab's atoms are marked (s) and the layer's (l), and z is from the slab's highest atom under the layer alone. Atoms count as bonded within 1.22 times the sum of their covalent radii plus 0.1 Å, and hollows of different stacking aren't told apart. Wavenumbers are with the slab held still, so by the reduced mass the stretch of a bond to one of its atoms is too low, by up to about half where that atom is much the lighter. The layer is held still too, so the stretch of a heavy atom's bond to one of its light atoms can be several times too low. The layer's copies are spectators, and whatever the equation names is added to them. Every structure has that same count, which stay whole on the slab but are arranged anew, and its energy is taken against the layer alone, as its own search arranged it, which needn't be the lowest way. What is added can squeeze the spectators into the rest of a small cell, which can cost more than on a wide face at this coverage. Only a metal atom that is added, bare or in a complex, may bond to spectators, and not if one of its ligands is their like. Any other bond to one counts as another species, and so as another step. Whether such a layer would form, or last at a process's temperature, isn't tested here. Each reactant and product is at its lowest found, in a cell of its own with the whole layer. But RhCl(PF3)2* was sought by landing the free molecule, so a lower form may lie behind a barrier. A path may pass through such a form, and the values still count from the given one.", "the_layer_alone_in_rev-vdW-DF2": {"copies_by_their_bonds": {"N to 3 Rh": 9}}, "search": "The learned potential PET-MAD began 18 scans and 40 guesses with the bonds half made, tried tops in 64 further arrangements of the spectators, and refined the lowest. DFT tried 3 of its lowest paths, and a lower one may exist. Moves between sites, of the spectators too, are taken to be faster than the step.", "known_errors": ["Against 15 barriers of small molecules on Ru, Rh, Ir and NiAl, derived from measurements (three are those of functionals that match molecular beams, one of them RPBE), the mean absolute error was 0.41 eV (46% of the mean size) in rev-vdW-DF2, 0.50 (55%) in r²SCAN+rVV10, 0.35 (39%) in optB88-vdW and 0.16 (18%) in RPBE. On average rev-vdW-DF2 put the 7 from the gas 0.56 eV (77%) too low, the 5 splittings on the surface 0.29 eV (31%) too low and the 3 recombinations 0.28 eV (22%) too high. In rev-vdW-DF2, 29 differences between them of over 0.2 eV (0.87 on average) were 58% off, and 86% had the right sign. So rev-vdW-DF2 missed our pass mark (0.2 eV and 25%, with differences under 50% off and 85% right in sign). RPBE met it. Trends between faces are barely tested. No measured case had a halogen, a precursor or a large ligand, or was on Mo or a silicide.", "In all 26 whole reactions that were checked against tabulated enthalpies (of metal halides, carbonyls and RuO₄), all four methods put the way from the gaseous precursor to the film too far uphill, by a mean 1.6 to 1.9 eV a molecule (47% to 57% of the mean size). Their spread doesn't show this error, and how it's shared among the steps is unknown.", "That check is of clean faces. Among spectators only two values were checked, water's binding among O on Ru and CO's barrier to burning among O on Rh (with 0.44 of a layer, against the measured 0.5), and the mean absolute error was 0.18 eV (20% of the mean size) in rev-vdW-DF2, 0.33 (37%) in r²SCAN+rVV10, 0.18 (21%) in optB88-vdW and 0.27 (30%) in RPBE. These are too few for a pass.", "A lower arrangement may exist. A fragment that is no step's reactant has seldom had such a start.", "Of 161 random states and tops on covered faces, a search twice as long from another seed found one lower by over 0.1 eV for 29 (18%), by 1.12 eV at most, and only a higher one for 25. It found one for 1 of the 2 that had none.", "In 14 random cases with no spin in the narrower cells, VASP's r²SCAN+rVV10 gave the saddles' heights over their two ends within 0.008 eV of this program's on average (1.0% of their mean size), and 0.04 eV at worst."], "outcome": "The top is a saddle that was converged on DFT's forces, with a negative curvature along its mode. DFT relaxations from its two sides gave the structures before and after it. Those could stop at 0.05 eV/Å, so either may be a shelf and no true minimum.", "top_above_the_reactants_eV": {"covered": {"rev-vdW-DF2": 0.42, "r²SCAN+rVV10": 0.42, "optB88-vdW": 0.41, "RPBE": 0.39, "range": "0.03 eV, 7% of their mean size (0.01 eV without RPBE)"}, "clean": {"rev-vdW-DF2": 0.07, "r²SCAN+rVV10": 0.2, "optB88-vdW": 0.06, "RPBE": -0.13}}, "top_above_the_free_molecule_eV": {"covered": {"rev-vdW-DF2": -2.69, "r²SCAN+rVV10": -3.05, "optB88-vdW": -2.82, "RPBE": -0.83, "range": "2.22 eV, 95% of their mean size (0.36 eV without RPBE)", "signs": "agree"}, "clean": {"rev-vdW-DF2": -3.25, "r²SCAN+rVV10": -3.66, "optB88-vdW": -3.34, "RPBE": -1.61}}, "rise_of_the_top_from_the_clean_face_eV": {"rev-vdW-DF2": 0.56, "r²SCAN+rVV10": 0.61, "optB88-vdW": 0.52, "RPBE": 0.78, "range": "0.26 eV, 42% of their mean size (0.09 eV without RPBE)", "signs": "agree"}, "entrance": "PET-MAD pressed the molecule through the layer onto the slab and lifted it off in several ways, and DFT relaxed only the highest point of the lowest one or two, with the height of its centre held and springs that keep its bonds from stretching far, which can raise it. A point whose layer then moved by over 0.8 Å is passed over, so the easiest way in may be lower. It lay 3.9 Å from the slab, and at -0.46 eV against the free molecule in rev-vdW-DF2. So no clear barrier over the gas was seen, but the potential may hide one further in.", "rates": {"about": "By transition-state theory, at kT/h over the highest in free energy of the top and the two sides, with no tunnelling, diffusion or count of equivalent paths. Where two fragments meet, a constant is per site, and is to be multiplied by both coverages. The adsorbate's atoms vibrate harmonically on a rigid slab, with imaginary modes and those under 50 cm⁻¹ raised to that, which understates the entropy of what is loosely bound. They leave out the layer's own vibrations and the entropy of its arrangements. The products apart have no energy here, so no rise to them is counted.", "°C": [200, 300, 400], "forward": {"rev-vdW-DF2_zero_point_change_to_the_top_eV": -0.01, "rev-vdW-DF2_prefactor_over_the_top_at_300_°C_per_s": "5.5e+12", "log10_rate_constant_per_s": {"rev-vdW-DF2": [8.4, 9.2, 9.7], "r²SCAN+rVV10": [8.4, 9.2, 9.7], "optB88-vdW": [8.5, 9.2, 9.8], "RPBE": [8.7, 9.4, 9.9], "range": [0.3, 0.2, 0.2], "range_without_RPBE": [0.1, 0.0, 0.1]}}, "from_the_gas": {"about": "Of an ideal gas that is trapped at every collision, and then either leaves or takes this step, on 15 sites a nm². It assumes a free way to where the path begins, which may be a ready hole in the layer, so the real chance may be orders of magnitude lower.", "collisions_per_site_and_s_at_10_Pa": [4600.0, 4100.0, 3800.0], "log10_chance_per_collision_if_the_way_in_is_free": {"rev-vdW-DF2": [0.0, 0.0, 0.0], "r²SCAN+rVV10": [0.0, 0.0, 0.0], "optB88-vdW": [0.0, 0.0, 0.0], "RPBE": [0.0, 0.0, -0.1], "range": [0.0, 0.0, 0.1], "range_without_RPBE": [0.0, 0.0, 0.0]}}}, "in_rev-vdW-DF2": {"apart": {"RhCl(PF3)2*": "Rh to 3 Rh; Cl to 1 Rh"}, "along_the_path": {"before": {"eV_against_the_top_on_the_structures_mesh": -0.14, "parting_Rh1–Cl2_Å": 2.52, "bonded": "Rh to 3 Rh; Cl to 1 Rh"}, "top": {"eV_against_the_top_on_the_structures_mesh": 0.0, "parting_Rh1–Cl2_Å": 2.98, "bonded": "Rh to 3 Rh; Cl to 1 Rh"}, "after": {"eV_against_the_top_on_the_structures_mesh": -0.13, "parting_Rh1–Cl2_Å": 3.64, "bonded": "Rh to 4 Rh; Cl to 2 Rh"}}, "at_the_top": {"bonds_to_the_slab_Å": {"Rh1–Rh(s)": [2.59, 2.59, 2.95], "Cl2–Rh(s)": [2.37]}, "own_bonds_Å": {"Rh1–P4": 2.16, "F3–P4": 1.61, "P4–F5": 1.59, "P4–F6": 1.6, "Rh1–P8": 2.17, "F7–P8": 1.59, "P8–F9": 1.6, "P8–F10": 1.6}, "bader_charge_e": -0.68, "bader_charges_e": {"Rh1": -0.07, "Cl2": -0.46, "F3": -0.81, "P4": 2.33, "F5": -0.79, "F6": -0.81, "F7": -0.79, "P8": 2.34, "F9": -0.81, "F10": -0.81}, "work_function_eV": {"the_layer_alone": 3.68, "with_it": 4.56}, "wavenumbers_cm-1": "85i 34 36 42 48 52 64 71 79 85 126 173 178 198 210 225 269 286 334 343 350 360 482 495 731 746 761 772 773 825", "to_the_nearest_spectators_Å": ["F3–H(l) 2.33", "F3–H(l) 2.43", "F10–H(l) 2.72"], "structure_Å": "Rh1 0.00 0.00 2.00; Cl2 2.18 2.03 2.09; F3 -1.44 2.57 3.54; P4 -1.28 0.97 3.44; F5 -1.07 0.74 5.00; F6 -2.85 0.66 3.44; F7 0.88 -1.37 4.83; P8 0.93 -1.51 3.24; F9 2.49 -1.83 3.16; F10 0.44 -3.04 3.21; Rh(s) -1.95 -1.01 0.03; Rh(s) 0.77 -1.13 -0.20; Rh(s) -0.63 1.18 -0.22; Rh(s) 2.02 1.22 -0.13; H(l) -0.50 4.21 2.17; H(l) -3.44 2.74 2.17; H(l) 2.15 -4.87 2.16"}}, "notes": ["Where a top lies below the reactants or the products, the barrier is only the rise to the higher of those."], "doubts": ["Some of these results are doubtful; see the notes after them."], "notes_on_the_results": {"doubts": ["On PET-MAD 12 of 64 starts of RhCl(PF3)2* on the clean face broke up, so it may split as it lands. Its state is only the lowest that stayed whole."]}, "run_times": ["a search for a fragment's layers with the learned potential PET-MAD (162 atoms): 2,649 s on 16 vCPUs (AMD EPYC).", "anneals by molecular dynamics, and relaxations with a learned potential, and not DFT (118 atoms): 111 s on one shared H100.", "relaxations with a learned potential, and not DFT (118 atoms): 1 s on one shared H100.", "rev-vdW-DF2 relaxation of a slab in our DFT code, 4 runs (118 atoms): 83 to 121 s each on 16 vCPUs (AMD EPYC).", "rev-vdW-DF2 single point on a slab in our DFT code, with a search for lower electronic states, 4 runs (118 to 128 atoms): 56 to 1,309 s each on 16 vCPUs (AMD EPYC).", "a search for a fragment's poses with the learned potential PET-MAD (110 atoms): 782 s on 16 vCPUs (AMD EPYC).", "a search for a step's saddles with the learned potential PET-MAD, 2 runs (110 to 128 atoms): 1,114 to 1,376 s each on 16 vCPUs (AMD EPYC).", "a search for a fragment's poses among spectators with the learned potential PET-MAD (128 atoms): 1,999 s on 16 vCPUs (Intel Xeon).", "rev-vdW-DF2 search for a saddle and its ends in our DFT code, with the learned potential PET-MAD choosing the steps (128 atoms): 3,689 s on 16 vCPUs (AMD EPYC).", "r²SCAN+rVV10 single point on a slab in our DFT code, with a search for lower electronic states, 2 runs (118 to 128 atoms): 341 to 396 s each on 16 vCPUs (AMD EPYC).", "optB88-vdW single point on a slab in our DFT code, with a search for lower electronic states, 2 runs (118 to 128 atoms): 131 to 236 s each on 16 vCPUs (AMD EPYC).", "RPBE single point on a slab in our DFT code, with a search for lower electronic states, 2 runs (118 to 128 atoms): 106 to 108 s each on 16 vCPUs (AMD EPYC).", "rev-vdW-DF2 force constants of an adsorbate by finite differences in our DFT code, 2 runs (128 atoms): 987 to 2,140 s each on 16 vCPUs (AMD EPYC, Intel Xeon)."]}